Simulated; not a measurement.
{"formula": "VRhGa2", "space_group": "P4/mmm", "property": "plasma frequency and Fermi velocity", "method": {"name": "r²SCAN", "program": "The DFT code and BoltzTraP2 26.3.1", "known_error": "In our tests on 28 metals, its plasma frequencies missed the measured ones by 13% in the median and were mostly too high, most of all in the magnets Fe and FeSn, at 1.7 and 2.6 times the measured."}, "notes": ["BoltzTraP2 interpolated the bands from 1183 irreducible k-points. The sums over the Fermi surface are at 300 K, without spin–orbit coupling. The plasma frequency is Drude's, unscreened. All electrons are taken to have one mean free path λ, which isn't calculated. Correlations that make electrons heavier are left out.", "These are the figures of the magnetic order that is given, and can change much with that order."], "caution": "The crystal's structure or ground state is in some doubt; see the notes after the results.", "values": {"plasma_frequency_eV": 2.88, "rms_fermi_velocity_1e5_m_per_s": 2.48, "resistivity_times_mean_free_path_1e-16_ohm_m2": 17.5, "lowest_plasma_frequency_eV": 2.82, "highest_plasma_frequency_eV": 2.91, "resistivity_times_mean_free_path_along_best_axis_1e-16_ohm_m2": 16.1, "resistivity_times_mean_free_path_along_worst_axis_1e-16_ohm_m2": 21.2}, "structure": {"cell": {"a": 2.957, "c": 6.46}, "sites": [["V", "1a", 0, 0, 0], ["Rh", "1b", 0, 0, 0.5], ["Ga", "2h", 0.5, 0.5, 0.2646]], "relaxed_in": "r²SCAN", "starting_structure": "a calculated one from the Alexandria database"}, "ground_state": {"method": "r²SCAN", "program": "dft", "energy_above_hull_meV_per_atom": 75, "magnetic_order": "antiferromagnetic"}, "notes_on_the_results": {"notes": ["The plasma frequency is 2.91 eV in the ab plane and 2.82 along c, with a root mean square of 2.88. On their own k-mesh, these sums have 0.73 states per eV and atom at the Fermi level.", "The resistivity times λ is 16.1 × 10⁻¹⁶ Ω m² in the ab plane and 21.2 along c, with a harmonic mean of 17.5.", "The remaining notes are on the crystal's structure and ground state.", "Only some starts reach its moments, and DFT often gives such a metal moments that the real one lacks, so this one's may not be real."]}, "run_times": {"this_property": ["r²SCAN single point with band energies, 8 runs (8 atoms, 800 k-points, spin-polarised): from 18 s (bands at 87 k-points) to 50 s (bands at 320 k-points) on 16 vCPUs (Intel Xeon), summing to 4.0 min.", "BoltzTraP2, band interpolation and Boltzmann transport, 4 runs (8 atoms, 14 bands): from 4 s (87 irreducible k-points) to 13 s (1,183 irreducible k-points) on 4 vCPUs (AMD EPYC), summing to 28 s.", "Together these used 67 vCPU-minutes."]}}